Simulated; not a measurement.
{"material": "amorphous In₆₆Sn₁₇Zn₁₇ oxide", "family": "amorphous oxide semiconductors", "design": {"base": "In", "second": "Zn", "second_percent": 17, "third": "Sn", "third_percent": 17, "fourth": null, "fourth_percent": 0}, "nominal_atomic_percent": {"In": 26.4, "O": 60.0, "Sn": 6.8, "Zn": 6.8}, "method": "One cell of this glass, which learned potentials quenched from the melt and DFT then relaxed. One cell's values scatter about the glass's. Springs kept the hot anions from pairing. So fast a quench leaves more disorder than a real glass has, and the composition may really crystallise or unmix. VASP then calculated the cells in r²SCAN+rVV10 at one k-point, without spin. A cell counts as relaxed if no force is over 0.15 eV/Å. A learned potential proposes how the ions follow a strain or a field, and directions in which it slides are pinned. That can leave one cell's modulus a fifth too high. The moduli are Voigt's averages, an upper bound. Neighbours are counted within 1.32 times the cation's usual distance to its three nearest anions, and their means are over the cations. The mean bond length averages each kind of bond's median. The formation energy is from the elements' crystals and molecules, whose runs had their own cutoff and k-meshes, with no correction. The electrons' responses are plain r²SCAN's. ε∞ is from our DFT code, by perturbation theory on a 3×3×3 mesh, with the cells as VASP had relaxed them. The ions' part of κ is VASP's, with Born charges from a finite field at one k-point. The spectrum is VASP's, of independent electrons on a 3×3×3 mesh, with the empty bands raised by HSE06's shift. Tauc's line is fitted where α is 30,000 to 200,000 per cm, and no gap is given where it ends well below the cells' lowest transitions. The index is at 633 nm, from our DFT code's ε∞, with that spectrum's dispersion.", "check_against_measurements": {"summary": "Against measurements on dense films and bulk glasses of oxides and oxynitrides, this method's mean error, and its root-mean-square error in a change, were: density 1% low and 5% (45 cases); Young's modulus 18% low and 21% (29 cases); index 1% high and 3% (34 cases); dielectric constant κ 3% low and 37% (76 cases); Tauc gap 13% low and 23% (31 cases, and 1 with no value). Over amorphous materials of all sorts, they were 1% high and 2% for 50 bond lengths, and 1% high and 13% for 53 coordination numbers. No formation energy or thermal conductivity was compared. Those cases had ε∞ from VASP's finite field at one k-point, so the index and κ with our DFT code's ε∞ haven't been compared with measurements.", "properties": {"density": {"bar": "met", "least_change_taken_as_resolved": "12%"}, "Young's modulus": {"bar": "missed, with an error in a change of 21% (23% among films), against a bar of 11% and 64% for predicting no change", "least_change_taken_as_resolved": "26%"}, "refractive index": {"bar": "missed, with an error in a change of 4.1% among films, against a bar of 3.5% and 19% for predicting no change", "least_change_taken_as_resolved": "7%"}, "dielectric constant κ": {"bar": "missed, with an error in a change of 37% (45% among films), against a bar of 15% and 90% for predicting no change", "least_change_taken_as_resolved": "57%"}, "mean bond length": {"bar": "missed, with an error in a change of 2.7% among films, against a bar of 2% and 22% for predicting no change", "least_change_taken_as_resolved": "4%"}, "mean coordination number": {"bar": "missed, with an error in a change of 13% (15% among films), against a bar of 10% and 69% for predicting no change", "least_change_taken_as_resolved": "17%"}}}, "atoms_in_the_cell": {"In": 26, "O": 58, "Sn": 6, "Zn": 7}, "density_g_per_cm3": 6.911, "youngs_modulus_gpa": 110.36, "mean_coordination": 5.692, "mean_bond_length_angstrom": 2.143, "formation_energy_ev_per_atom": -1.744, "static_dielectric_constant": 18.926, "refractive_index": 2.232, "bulk_modulus_gpa": 118.612, "shear_modulus_gpa": 41.028, "electronic_dielectric_constant": 4.639, "hse06_gap_between_levels_at_gamma_ev": 1.996, "failures": [], "structure_from_the_learned_potential": {"cubic_cell_side_angstrom": 10.724, "positions_angstrom": {"In": [[5.958, 6.073, 3.217], [1.849, 8.219, 4.005], [3.782, 3.131, 1.956], [10.666, 2.527, 1.343], [8.048, 2.135, 9.504], [6.464, 4.248, 0.53], [5.034, 2.048, 9.637], [10.293, 0.218, 9.013], [3.164, 4.652, 9.108], [5.669, 6.701, 8.875], [0.435, 5.912, 6.811], [3.523, 5.588, 6.025], [7.736, 6.129, 5.988], [2.328, 0.743, 9.689], [9.461, 6.242, 3.463], [6.981, 8.04, 0.91], [10.081, 8.972, 6.115], [4.374, 10.184, 1.973], [7.716, 0.476, 6.751], [10.687, 6.034, 0.225], [1.868, 0.836, 3.757], [10.696, 9.286, 1.391], [8.688, 7.955, 9.061], [9.513, 0.867, 3.844], [2.119, 8.021, 9.187], [3.274, 6.509, 1.128]], "O": [[5.408, 9.68, 3.859], [3.27, 2.544, 8.507], [0.008, 7.916, 3.028], [5.654, 2.79, 5.486], [7.553, 6.52, 7.987], [1.778, 6.306, 4.857], [2.647, 3.805, 5.297], [6.579, 3.555, 8.999], [1.533, 7.455, 0.471], [8.654, 10.043, 2.455], [7.675, 7.312, 2.738], [7.205, 8.051, 5.401], [5.077, 8.155, 7.522], [8.33, 4.261, 6.92], [8.851, 2.276, 2.299], [4.363, 3.914, 0.072], [6.61, 2.172, 0.466], [6.201, 10.043, 1.086], [7.685, 5.091, 4.169], [9.046, 9.626, 7.873], [10.154, 6.344, 8.809], [9.207, 1.671, 7.775], [3.816, 1.031, 0.382], [2.512, 9.569, 2.565], [0.325, 0.506, 2.331], [8.835, 0.547, 10.603], [5.055, 6.513, 5.016], [5.752, 4.089, 2.513], [3.889, 1.337, 3.108], [2.278, 6.072, 7.722], [5.006, 7.393, 1.839], [10.653, 5.041, 2.157], [8.725, 10.18, 5.169], [0.595, 1.865, 10.198], [0.536, 3.756, 7.357], [1.464, 4.643, 10.36], [9.337, 7.853, 0.349], [3.782, 6.709, 9.843], [5.797, 10.524, 6.248], [3.35, 9.856, 8.603], [1.285, 0.754, 7.709], [6.606, 1.315, 3.314], [4.819, 5.046, 7.642], [9.718, 6.978, 5.71], [1.033, 8.554, 7.448], [0.908, 9.806, 10.185], [6.426, 0.791, 8.617], [0.337, 1.867, 4.977], [6.701, 8.536, 9.623], [0.98, 9.877, 5.081], [6.938, 6.07, 10.605], [9.259, 3.842, 10.185], [8.315, 2.07, 5.227], [3.277, 8.657, 5.561], [1.674, 2.832, 2.584], [3.169, 0.847, 5.621], [3.066, 5.106, 2.617], [10.436, 4.598, 4.865]], "Sn": [[2.327, 10.016, 6.729], [5.13, 0.989, 4.725], [9.804, 3.035, 6.133], [5.283, 8.53, 5.592], [1.441, 4.516, 3.767], [7.556, 0.759, 1.555]], "Zn": [[6.142, 3.638, 7.104], [7.565, 9.111, 3.789], [0.314, 3.533, 9.244], [5.498, 9.769, 8.551], [8.488, 4.987, 8.794], [7.087, 3.155, 3.973], [2.248, 2.432, 6.688]]}}, "structure_relaxed_by_dft": {"cubic_cell_side_angstrom": 10.689, "positions_angstrom": {"In": [[5.92, 6.052, 3.188], [1.839, 8.176, 3.982], [3.781, 3.121, 1.951], [10.638, 2.615, 1.331], [8.035, 2.133, 9.476], [6.468, 4.23, 0.535], [5.018, 2.045, 9.611], [10.259, 0.212, 8.973], [3.147, 4.642, 9.116], [5.639, 6.684, 8.879], [0.433, 5.918, 6.801], [3.524, 5.587, 6.041], [7.658, 6.107, 5.965], [2.317, 0.742, 9.66], [9.422, 6.194, 3.455], [7.001, 8.041, 0.911], [10.022, 8.934, 6.057], [4.367, 10.104, 1.96], [7.692, 0.489, 6.72], [10.612, 5.991, 0.214], [1.87, 0.834, 3.727], [10.672, 9.25, 1.379], [8.652, 7.939, 9.004], [9.503, 0.871, 3.814], [2.105, 7.985, 9.146], [3.23, 6.578, 1.176]], "O": [[5.4, 9.638, 3.853], [3.248, 2.532, 8.489], [10.689, 7.859, 3.013], [5.646, 2.762, 5.477], [7.507, 6.49, 7.971], [1.78, 6.284, 4.87], [2.676, 3.793, 5.288], [6.601, 3.587, 8.983], [1.475, 7.428, 0.464], [8.646, 9.987, 2.42], [7.646, 7.284, 2.746], [7.205, 8.058, 5.432], [5.011, 8.098, 7.504], [8.301, 4.249, 6.88], [8.827, 2.278, 2.284], [4.366, 3.878, 0.067], [6.592, 2.16, 0.464], [6.191, 10.011, 1.08], [7.653, 5.063, 4.146], [9.006, 9.608, 7.82], [10.113, 6.32, 8.769], [9.192, 1.688, 7.749], [3.813, 1.001, 0.379], [2.495, 9.479, 2.507], [0.34, 0.517, 2.297], [8.801, 0.523, 10.554], [5.094, 6.468, 5.032], [5.721, 4.067, 2.507], [3.887, 1.309, 3.083], [2.269, 6.075, 7.735], [4.967, 7.446, 1.877], [10.597, 4.975, 2.13], [8.692, 10.17, 5.132], [0.582, 1.856, 10.171], [0.546, 3.768, 7.321], [1.446, 4.596, 10.356], [9.286, 7.832, 0.337], [3.762, 6.697, 9.858], [5.77, 10.481, 6.251], [3.331, 9.821, 8.567], [1.269, 0.749, 7.668], [6.599, 1.299, 3.309], [4.801, 5.015, 7.647], [9.663, 6.935, 5.687], [1.006, 8.508, 7.398], [0.906, 9.762, 10.136], [6.413, 0.819, 8.571], [0.362, 1.867, 4.965], [6.675, 8.533, 9.58], [0.968, 9.844, 5.037], [6.88, 6.08, 10.627], [9.24, 3.86, 10.194], [8.297, 2.063, 5.204], [3.268, 8.623, 5.518], [1.695, 2.827, 2.582], [3.166, 0.832, 5.597], [3.065, 5.117, 2.615], [10.404, 4.575, 4.822]], "Sn": [[2.31, 9.975, 6.692], [5.117, 0.972, 4.707], [9.782, 3.034, 6.1], [5.272, 8.501, 5.59], [1.463, 4.496, 3.774], [7.543, 0.752, 1.547]], "Zn": [[6.131, 3.621, 7.085], [7.551, 9.081, 3.78], [0.322, 3.506, 9.19], [5.465, 9.746, 8.514], [8.457, 4.957, 8.747], [7.076, 3.145, 3.95], [2.244, 2.415, 6.664]]}}, "run_times": ["r²SCAN response to a field in our DFT code, 4 runs (97 to 100 atoms): 29 to 38 s each on one H100."]}